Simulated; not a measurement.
{"title": "Os dissolved in MoSi₂", "series": ["Guests in MoSi₂, between the sites", "Guests in MoSi₂, on the Mo site", "Guests in MoSi₂, on the Si site", "Os in silicides, between the sites", "Os in silicides, on a metal's site", "Os in silicides, on a non-metal's site"], "method": "Plane-wave PAW DFT in our DFT code, in a neutral periodic cell of the ideal crystal, of fixed size, at 0 K, with no zero-point energy or spin–orbit coupling. The learned potential PET-OMat-S 1.0 proposed starting structures, and gives none of the values. r²SCAN relaxed them with quicker settings: a 2×2×2 k-mesh, a smearing of 0.2 eV, coarser grids, larger cores for a host's late metals, and plane waves that fade out around 390 eV. r²SCAN's energies are single points at those structures, on a 5×5×5 mesh (interpolated from a coarser one) with that cutoff at 570 eV and a search for lower electronic and magnetic states, and are extrapolated from a smearing of 0.1 eV to none. PBEsol, RPBE and optB86b-vdW gave single points on the coarse mesh, with spin only where r²SCAN has moments and with those structures stretched to each one's own lattice, and take r²SCAN's correction for the mesh.", "definitions": "A solution energy is that of putting one guest atom in the crystal, and is positive where that costs energy. The guest comes from hexagonal close-packed Os. A removed host atom goes to a reservoir at either of two limits. Each is where the host meets that pure element (body-centred cubic Mo; diamond-cubic Si) or, if that comes first, where the other element's vacancies cost nothing. Each method has its own limits, which are named as in r²SCAN. These are outer bounds, which ignore antisites, the host's other compounds and any that the guest would form. A relaxation volume is by how much the defect would swell the crystal at a fixed shape (which the bulk modulus also assumes), from the cell's pressure. The strain energy is roughly what that swelling would take off the solution energy, and hasn't been taken off. A route's highest saddle includes the making of any vacancy, and so is its activation energy in equilibrium, along its easiest direction. Routes and sites that aren't listed aren't compared, and may be lower.", "known_errors": "These solution energies haven't been checked against measurements. Interstitials' barriers in compounds haven't been checked against measurements. In compounds, activation energies were on average 51% off the measured ones, and 9 of 10 were too high. That misses our mark for the values. In tests, a final mesh 1.6 times as dense moved 9 solution energies by 0.03 eV on average (0.9% of their size, and 0.06 eV at most). Cells of twice the size moved 15 solution energies by 0.05 eV on average (1.4% of their size, and 0.19 eV at most). VASP in our DFT code's place moved 9 solution energies by 0.01 eV on average (0.3% of their size, and 0.03 eV at most).", "doubts": ["Some of these results are doubtful; see the notes after them."], "host": {"name": "MoSi₂", "structure": "tetragonal MoSi₂ type", "space_group": "I4/mmm (139)", "r²SCAN lattice constants, Å": [3.202, 3.202, 7.819], "r²SCAN bulk modulus, GPa": 219, "supercell": "192 sites, at least 15.01 Å from their images", "formation energy, eV per atom": {"r²SCAN": -0.47, "PBEsol": -0.6, "RPBE": -0.46, "optB86b-vdW": -0.46}, "r²SCAN mean Bader charges, e": {"Mo": 0.15, "Si": -0.08}, "r²SCAN chemical potentials, in eV from the pure elements'": {"Mo-rich": {"Mo": 0.0, "Si": -0.71}, "Si-rich": {"Mo": -1.41, "Si": 0.0}}}, "sites": {"on the Mo site": {"solution energy, eV": {"against pure Mo": {"r²SCAN": 0.83, "PBEsol": 0.87, "RPBE": 0.85, "optB86b-vdW": 0.87}, "Mo-rich": {"r²SCAN": 0.83, "PBEsol": 0.87, "RPBE": 0.85, "optB86b-vdW": 0.87}, "Si-rich": {"r²SCAN": -0.58, "PBEsol": -0.93, "RPBE": -0.53, "optB86b-vdW": -0.51}}, "agreement": "r²SCAN, PBEsol, RPBE and optB86b-vdW put its value against pure Mo from 0.83 to 0.87 eV, a spread of 5% of r²SCAN's value.", "in r²SCAN": {"guest's nearest atoms' distances, Å": {"Si": [2.63, 2.63, 2.63, 2.63, 2.63, 2.63, 2.63, 2.63, 2.64, 2.64], "Mo": [3.17, 3.17, 3.17, 3.17]}, "guest's Bader charge, e": -1.14, "guest's Bader volume, Å³": 18.7, "guest's moment, μB": 0.0, "relaxation volume, Å³": -2.3, "those distances in the perfect crystal, Å": {"Si": [2.6, 2.6, 2.6, 2.6, 2.6, 2.6, 2.6, 2.6, 2.62, 2.62], "Mo": [3.2, 3.2, 3.2, 3.2]}, "guest's distance from the site, Å": 0.0, "largest move of a host atom, Å": 0.03, "strain energy of the fixed cell, eV": 0.0, "atoms around the guest (x y z from it, Å)": "Si 1.62 1.62 1.30; Si -1.62 1.62 1.30; Si 1.62 -1.62 -1.30; Si -1.62 -1.62 1.30; Si 1.62 -1.62 1.30; Si -1.62 1.62 -1.30; Si -1.62 -1.62 -1.30; Si 1.62 1.62 -1.30; Si 0.00 0.00 2.64; Si 0.00 0.00 -2.64; Mo 0.00 -3.17 0.00; Mo -3.17 0.00 0.00; Mo 0.00 3.17 0.00; Mo 3.17 0.00 0.00"}}, "on the Si site": {"solution energy, eV": {"against pure Si": {"r²SCAN": 4.11, "PBEsol": 4.19, "RPBE": 3.77, "optB86b-vdW": 3.85}, "Mo-rich": {"r²SCAN": 3.4, "PBEsol": 3.28, "RPBE": 3.08, "optB86b-vdW": 3.16}, "Si-rich": {"r²SCAN": 4.11, "PBEsol": 4.19, "RPBE": 3.77, "optB86b-vdW": 3.85}}, "agreement": "r²SCAN, PBEsol, RPBE and optB86b-vdW put its value against pure Si from 3.77 to 4.19 eV, a spread of 10% of r²SCAN's value.", "in r²SCAN": {"guest's nearest atoms' distances, Å": {"Mo": [2.43, 2.76, 2.76, 2.76, 2.76], "Si": [2.52, 2.52, 2.52, 2.52, 2.76]}, "guest's Bader charge, e": -0.8, "guest's Bader volume, Å³": 16.8, "guest's moment, μB": 0.0, "relaxation volume, Å³": 6.1, "those distances in the perfect crystal, Å": {"Si": [2.58, 2.63, 2.63, 2.63, 2.63, 3.2, 3.2, 3.2, 3.2], "Mo": [2.6, 2.6, 2.6, 2.6, 2.62]}, "guest's distance from the site, Å": 0.26, "largest move of a host atom, Å": 0.07, "strain energy of the fixed cell, eV": 0.01, "atoms around the guest (x y z from it, Å)": "Mo 0.00 0.00 2.43; Si -1.62 -1.62 1.06; Si 1.62 -1.62 1.06; Si 1.62 1.62 1.06; Si -1.62 1.62 1.06; Mo 1.61 -1.61 -1.56; Mo -1.61 1.61 -1.56; Mo -1.61 -1.61 -1.56; Mo 1.61 1.61 -1.56; Si 0.00 0.00 -2.76; Si 0.00 -3.20 -0.27; Si 3.20 0.00 -0.27; Si -3.20 0.00 -0.27; Si 0.00 3.20 -0.27"}}, "added, as an interstitial": {"solution energy, eV": {"r²SCAN": 6.5, "PBEsol": 6.49, "RPBE": 5.96, "optB86b-vdW": 6.03}, "agreement": "r²SCAN, PBEsol, RPBE and optB86b-vdW put it from 5.96 to 6.50 eV, a spread of 8% of r²SCAN's value.", "in r²SCAN": {"form": "The guest lies off the sites, 1.73 Å from the nearest.", "guest's nearest atoms' distances, Å": {"Si": [2.18, 2.18, 2.18, 2.18], "Mo": [2.67, 2.67, 2.67, 2.67]}, "guest's Bader charge, e": -3.06, "guest's Bader volume, Å³": 21.3, "guest's moment, μB": 0.22, "relaxation volume, Å³": 29.5, "atoms around the guest (x y z from it, Å)": "Si -2.05 0.00 -0.72; Si 0.00 2.05 0.72; Si 0.00 -2.05 0.72; Si 2.06 0.00 -0.72; Mo 0.00 1.70 -2.05; Mo 0.00 -1.70 -2.05; Mo -1.70 0.00 2.05; Mo 1.70 0.00 2.05", "strain energy of the fixed cell, eV": 0.23}}}, "compared": {"Mo-rich": {"lowest of these sites": {"r²SCAN": "Mo site", "PBEsol": "Mo site", "RPBE": "Mo site", "optB86b-vdW": "Mo site"}, "each route's highest saddle over the guest on its lowest site, eV": {"as an interstitial": {"r²SCAN": 7.79, "PBEsol": 7.72, "RPBE": 7.23, "optB86b-vdW": 7.29}, "by Mo vacancies": {"r²SCAN": 10.11, "PBEsol": 9.87, "RPBE": 9.21, "optB86b-vdW": 9.34}}, "lowest of these routes": {"r²SCAN": "as an interstitial", "PBEsol": "as an interstitial", "RPBE": "as an interstitial", "optB86b-vdW": "as an interstitial"}}, "Si-rich": {"lowest of these sites": {"r²SCAN": "Mo site", "PBEsol": "Mo site", "RPBE": "Mo site", "optB86b-vdW": "Mo site"}, "each route's highest saddle over the guest on its lowest site, eV": {"as an interstitial": {"r²SCAN": 9.2, "PBEsol": 9.53, "RPBE": 8.61, "optB86b-vdW": 8.67}, "by Mo vacancies": {"r²SCAN": 8.7, "PBEsol": 8.07, "RPBE": 7.83, "optB86b-vdW": 7.96}}, "lowest of these routes": {"r²SCAN": "by Mo vacancies", "PBEsol": "by Mo vacancies", "RPBE": "by Mo vacancies", "optB86b-vdW": "by Mo vacancies"}}}, "notes_on_the_results": {"doubts": ["The route as an interstitial has doubts, which its own record lists.", "The route by Mo vacancies has doubts, which its own record lists."]}, "run_times": ["r²SCAN relaxation of the perfect supercell, in our DFT code (192 atoms): 129 s on 16 vCPUs (AMD EPYC).", "r²SCAN single points at the full cutoff, on the fine mesh with a search for lower electronic states, and on the coarse mesh, in our DFT code (192 atoms): 1,299 s on 32 vCPUs (AMD EPYC).", "single points in PBEsol, RPBE, optB86b-vdW, in our DFT code (192 atoms): 462 s on 8 vCPUs (AMD EPYC).", "relaxations of a reference crystal or molecule in each functional, in our DFT code, 8 runs (1 to 8 atoms): 11 to 148 s each on 8 vCPUs (AMD EPYC, Intel Xeon).", "a search for single sites' forms with the learned potential PET-OMat-S 1.0, which only proposes structures, 2 runs (192 atoms): 50 to 53 s each on 4 vCPUs (Intel Xeon).", "r²SCAN relaxations of one site, in our DFT code, 2 runs (192 atoms): 770 to 978 s each on 8 vCPUs (AMD EPYC 9755, Intel Xeon 6975P-C).", "r²SCAN single points at the full cutoff, on the fine mesh with a search for lower electronic states, and on the coarse mesh, in our DFT code, 5 runs (192 to 193 atoms): 58 to 94 s each on one H100.", "single points in PBEsol, RPBE, optB86b-vdW, in our DFT code, 3 runs (192 to 193 atoms): 13 to 58 s each on one H100.", "a search for forms and paths with the learned potential PET-OMat-S 1.0, which only proposes structures, 2 runs (193 atoms): 1,093 to 1,439 s each on 8 vCPUs (AMD EPYC).", "a stretch of the search for the lowest path, which is many r²SCAN relaxations and elastic bands, in our DFT code (193 atoms): 1,343 s on one H100."]}